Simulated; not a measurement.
{"what": "The passage of one Br atom through monolayer 1H-WS₂ with one S vacancy in the upper face.", "series": ["Non-metal atoms through monolayer 1H-WS₂ with one S vacancy in the upper face (the atom changes)", "Br atoms through openings in monolayer 1H-WS₂ (the opening changes)", "Br atoms through sheets with one chalcogen vacancy in the upper face (the sheet changes)"], "method": "Plane-wave PAW DFT in VASP 6.6.1, with Gaussian smearing of 0.01 eV, and a correction of the energy for the cell's dipole. Structures, and every value that names no other method, are from r²SCAN+rVV10 on Γ alone, at its own lattice constant. Structures, paths and vibrations are on quicker settings (450 eV, coarser grids and softer datasets), and the values under energies are single points at 500 eV. At each minimum and top the next lower total moment was tried too. So was the next higher, if the free guest and the empty sheet have that much, if moments were opposed, or if the gap for turning a spin was under 1.2 eV. Where a low-lying state had two or more unpaired electrons on separate atoms, one start with those opposed was tried as well. The values of HSE06+D3(BJ), rev-vdW-DF2, RPBE+D3(0) are single points at those structures, from r²SCAN+rVV10's lowest spin state and any of another total within 0.4 eV, and not their own minima or saddles. D3 is added by the library dftd3, with no three-body term. Each value under energies includes the change that r²SCAN+rVV10 gave on a shifted 2×2 k-mesh. The periodic cell is neutral, with one guest, and the sheet free-standing, with no substrate or field. Spin is collinear, with no spin–orbit coupling. Energies are static, with no zero-point or thermal terms, except where they say so.", "search": "The learned potential PET-MAD-S 1.6 proposed the structures: it dropped the atom on up to ten spots of each face (or of one, where they're alike) and put it at 16 random places in the sheet, all within 2.4 Å of the defect's middle, and relaxed 14 ways through, of which 1 had its minima relaxed in DFT. The minima and tops given here were then relaxed in r²SCAN+rVV10, with every atom free and the cell fixed, by our own optimiser. A hop's images were roughly relaxed across it, each with a spring to its proposed place, and its saddle was then converged with no spring. A saddle's order was tested only in the guest's own vibrations. The atom was also dropped into the widest channel in r²SCAN+rVV10 itself, and straight over the potential's best landing if that lay within the sheet and no other drop had reached it. The path is the lowest over all those hops, which may be joined through copies by symmetry. Hops that looked far lower than the highest weren't climbed. No path was tried on which the atom stays behind in place of one of the sheet's, or carries one away, so a lower route may exist.", "lab_check": "This kind missed its only measured barrier: r²SCAN+rVV10 gives 4.2 eV for H through flat graphene, four times the 1.0 eV that one lab infers for it (Sun et al., arXiv:1912.09220), perhaps of another process. H's binding to graphene is within 3% of a value inferred from its lifetime on graphite, and Si's bond in graphene's vacancy within 4% of its imaged length. Six of seven observed sites or moments are right. The exception is H on h-BN, which is seen on B in a thin film, and here rests unbonded. Nothing is checked for the chalcogenides, or for a barrier at a defect.", "known_errors": "The search can miss a lower path or minimum. Two random cases that were searched again, harder and from another seed, gave the same within 1 meV, which is too few to say how often. The cell's size is still untested for atoms. The other functionals are at the main one's lattice constant, so part of their spread is strain. In graphene and h-BN, RPBE gains about 0.8 eV for each Å by which the sheet's bonds lengthen in all, which can be most of a low barrier, and rev-vdW-DF2 a third of that. ", "definitions": "A minimum counts if the guest has pulled none of the sheet's atoms from its place and lies within 3.2 Å of the defect's axis, or else only where no other was found. A landing is the lowest such one that an atom dropped from that side relaxed into, which can lie within the sheet, or any lower one on the paths at over 2.1 Å from the middle on that side, if the way from there has the same top. A barrier is the path's top over that landing, so it leaves out the energy to get away again afterwards. The binding energy is the free atom's and the empty sheet's, less that of the deepest minimum that counts, which needn't lie on the path. A height is over the sheet's middle plane, as that lies about the atom.", "empty_sheet": {"cell": "W27S53", "lattice_constant_A": 3.175, "faces_are_alike": false, "widest_straight_channel_radius_to_the_nuclei_A": 1.76, "cell_moment_muB": 0, "gap_between_the_cells_levels_at_Γ_eV": {"r²SCAN+rVV10": 1.48, "HSE06+D3(BJ)": 1.93}, "about": "It was relaxed from the lowest form that an earlier search, in our DFT code, had found from starts near the plain cut. One whose atoms have hopped to other sites could be lower.", "largest_move_as_the_opening_relaxed_A": 0.13}, "free_atom_moment_muB": {"r²SCAN+rVV10": 1.0, "HSE06+D3(BJ)": 1.0, "rev-vdW-DF2": 1.0, "RPBE+D3(0)": 1.0}, "outcome": "In r²SCAN+rVV10 the top lies 6.4 eV over the free atom, so a landed atom leaves the sheet more easily than it passes, unless leaving has as high a barrier, which wasn't calculated.", "energies": {"barrier_from_above_eV": {"r²SCAN+rVV10": 8.67, "HSE06+D3(BJ)": 8.7, "rev-vdW-DF2": 8.26, "RPBE+D3(0)": 8.5}, "barrier_from_below_eV": {"r²SCAN+rVV10": 7.12, "HSE06+D3(BJ)": 6.77, "rev-vdW-DF2": 6.82, "RPBE+D3(0)": 7.31}, "binding_energy_eV": {"r²SCAN+rVV10": 2.31, "HSE06+D3(BJ)": 2.72, "rev-vdW-DF2": 2.31, "RPBE+D3(0)": 1.97}, "top_over_the_free_atom_eV": {"r²SCAN+rVV10": 6.36, "HSE06+D3(BJ)": 5.99, "rev-vdW-DF2": 5.95, "RPBE+D3(0)": 6.53}, "deepest_minimum_over_half_a_molecule_of_Br₂_eV": {"r²SCAN+rVV10": -1.16, "HSE06+D3(BJ)": -1.57, "rev-vdW-DF2": -1.07, "RPBE+D3(0)": -0.86}, "top_over_half_a_molecule_of_Br₂_eV": {"r²SCAN+rVV10": 7.52, "HSE06+D3(BJ)": 7.14, "rev-vdW-DF2": 7.19, "RPBE+D3(0)": 7.64}, "deepest_minimum_over_an_adatom_on_the_perfect_sheet_eV": {"r²SCAN+rVV10": -1.63, "HSE06+D3(BJ)": -2.01, "rev-vdW-DF2": -1.5, "RPBE+D3(0)": -1.26}, "top_over_an_adatom_on_the_perfect_sheet_eV": {"r²SCAN+rVV10": 7.04, "HSE06+D3(BJ)": 6.69, "rev-vdW-DF2": 6.75, "RPBE+D3(0)": 7.24}}, "agreement": {"barrier_from_above": "The 4 functionals span 0.44 eV (5% of r²SCAN+rVV10's value), and agree on the sign.", "binding_energy": "The 4 functionals span 0.75 eV (32% of r²SCAN+rVV10's value), and agree on the sign.", "top_over_the_free_atom": "The 4 functionals span 0.58 eV (9% of r²SCAN+rVV10's value), and agree on the sign."}, "the_guest's_vibrations_per_cm": {"about": "Harmonic, and negative where imaginary. The sheet is held still, so the top's lowest, which is taken as the one along the path, can be real. Those under about 100, or 200 for H, are within the noise.", "at_the_landing_from_above": [128, 166, 171], "at_the_top": [138, 215, 321]}, "what_zero_point_energy_would_add_to_the_barrier_eV": 0.0, "rates": {"about": "Passages a second of an atom at the upper landing, by harmonic transition-state theory with no tunnelling: the prefactor times exp(−barrier/kT). The prefactor has only the guest's own vibrations and zero-point energy, with the sheet held still and soft or imaginary modes taken as at least 50 cm⁻¹, so it's rough, by a factor of ten or more. It leaves out getting away on the far side, and the atom's leaving, pairing or etching the sheet by easier ways.", "at_25_C": {"log10_of_the_prefactor_per_s": 12.2, "log10_of_the_rate_per_s": {"r²SCAN+rVV10": -134.4, "HSE06+D3(BJ)": -134.9, "rev-vdW-DF2": -127.5, "RPBE+D3(0)": -131.5}, "spread_in_decades": 7.4}, "at_400_C": {"log10_of_the_prefactor_per_s": 12.2, "log10_of_the_rate_per_s": {"r²SCAN+rVV10": -52.7, "HSE06+D3(BJ)": -52.9, "rev-vdW-DF2": -49.7, "RPBE+D3(0)": -51.4}, "spread_in_decades": 3.3}}, "landing_from_above": {"height_A": 1.99, "nearest_neighbours_A": {"W": [2.64, 2.64, 2.95]}, "moment_in_the_guest's_paw_sphere_muB": 0.08, "guest_bader_charge_e": -0.42, "largest_move_of_a_sheet_atom_A": 0.25, "cell_moment_muB": {"r²SCAN+rVV10": 1.0, "HSE06+D3(BJ)": 1.0, "rev-vdW-DF2": 1.0, "RPBE+D3(0)": 1.0}, "gap_between_the_cells_levels_at_Γ_eV": {"r²SCAN+rVV10": 0.56, "HSE06+D3(BJ)": 1.06}}, "landing_from_below": {"height_A": -4.21, "nearest_neighbours_A": {"S": [2.63]}, "moment_in_the_guest's_paw_sphere_muB": 0.39, "guest_bader_charge_e": -0.29, "largest_move_of_a_sheet_atom_A": 0.09, "cell_moment_muB": {"r²SCAN+rVV10": 1.0, "HSE06+D3(BJ)": 1.0, "rev-vdW-DF2": 1.0, "RPBE+D3(0)": 1.0}, "gap_between_the_cells_levels_at_Γ_eV": {"r²SCAN+rVV10": 0.84, "HSE06+D3(BJ)": 1.44}}, "top_of_the_path": {"height_A": -0.83, "nearest_neighbours_A": {"W": [2.43, 2.5, 2.5]}, "moment_in_the_guest's_paw_sphere_muB": 0.0, "guest_bader_charge_e": -0.37, "largest_move_of_a_sheet_atom_A": 1.54, "sheet_bonds_opened": ["S–W from 2.38 to 4.95 Å"], "cell_moment_muB": {"r²SCAN+rVV10": 1.0, "HSE06+D3(BJ)": 1.0, "rev-vdW-DF2": 1.0, "RPBE+D3(0)": 1.0}, "gap_between_the_cells_levels_at_Γ_eV": {"r²SCAN+rVV10": 0.42, "HSE06+D3(BJ)": 0.82}, "energy_of_deforming_the_sheet_alone_eV": 8.39}, "path": {"about": "From above to below, in r²SCAN+rVV10 on the quicker settings and the coarser mesh. Energies count from the landing from above, and the images' include the smearing's entropy. Images are only roughly relaxed, on springs, and can lie a few per cent over a saddle. Of two humps in a hop that mirror each other only one was climbed.", "steps": [{"minimum_eV": 0.0, "height_A": 1.99, "nearest_neighbours_A": {"W": [2.64, 2.64, 2.95]}}, {"hop": "climbed", "top_eV": 8.43, "images_height_A": [1.99, 1.65, 1.41, 1.34, 0.84, 0.3, -0.26, -0.83, -1.16, -1.76, -2.1, -2.41, -2.77, -3.23, -3.56, -3.89, -4.09, -4.19, -4.21], "images_eV": [0.0, 0.62, 2.76, 4.16, 5.35, 6.81, 7.93, 8.43, 8.31, 8.14, 7.51, 6.23, 5.41, 4.74, 3.65, 2.11, 1.68, 1.59, 1.59], "images_cell_moment_muB": [1.0, 1.0, 1.0, 1.0, 1.0, 1.0, 1.0, 1.0, 1.0, 1.0, 1.0, 1.0, 1.0, 1.0, 1.0, 1.0, 1.0, 1.0, 1.0]}, {"minimum_eV": 1.59, "height_A": -4.21, "nearest_neighbours_A": {"S": [2.63]}}], "crosses_this_far_from_the_axis_A": 0.7}, "structures": {"about": "Cartesian positions in Å, from r²SCAN+rVV10, of the guest and then of 24 of the sheet's atoms about its way.", "cell": [[14.286, 8.248, 0.0], [-14.286, 8.248, 0.0], [0.0, 0.0, 17.0]], "empty": ["W 3.14 -1.81 -0.03", "W 1.52 0.88 -0.08", "S 3.08 0.00 1.52", "S 3.16 0.02 -1.60", "W 4.74 0.92 0.00", "W -1.52 0.88 -0.08", "S 0.00 0.00 -1.69", "W -3.16 3.65 0.00", "S -1.54 2.66 1.52", "S -1.60 2.73 -1.60", "W 0.00 3.63 -0.03", "S 1.54 2.66 1.52", "S 1.60 2.73 -1.60", "W 3.16 3.65 0.00", "W -1.58 -4.56 0.00", "W -3.14 -1.81 -0.03", "S -1.54 -2.66 1.52", "S -1.56 -2.75 -1.60", "W 0.00 -1.75 -0.08", "S 1.54 -2.66 1.52", "S 1.56 -2.75 -1.60", "W -4.74 0.92 0.00", "S -3.08 0.00 1.52", "S -3.16 0.02 -1.60"], "landing_from_above": ["Br -0.14 -0.08 2.02", "W 3.17 -1.82 0.00", "W 1.66 0.96 -0.08", "S 3.18 0.02 1.54", "S 3.21 -0.01 -1.60", "W 4.78 0.92 -0.03", "W -1.62 0.92 0.08", "S -0.01 -0.01 -1.45", "W -3.18 3.67 0.02", "S -1.60 2.79 1.59", "S -1.60 2.72 -1.52", "W 0.00 3.65 0.00", "S 1.61 2.74 1.54", "S 1.59 2.78 -1.60", "W 3.18 3.68 -0.03", "W -1.59 -4.60 0.01", "W -3.17 -1.83 0.03", "S -1.62 -2.80 1.60", "S -1.57 -2.74 -1.52", "W -0.01 -1.86 0.08", "S 1.62 -2.77 1.59", "S 1.55 -2.74 -1.52", "W -4.78 0.92 0.01", "S -3.23 0.00 1.60", "S -3.16 0.01 -1.52"], "landing_from_below": ["Br -0.01 0.01 -4.24", "W 3.14 -1.81 -0.03", "W 1.54 0.89 -0.08", "S 3.09 0.00 1.53", "S 3.17 0.02 -1.60", "W 4.75 0.92 0.00", "W -1.54 0.89 -0.08", "S 0.00 0.00 -1.61", "W -3.17 3.65 0.00", "S -1.54 2.67 1.53", "S -1.60 2.73 -1.60", "W 0.00 3.63 -0.03", "S 1.54 2.67 1.53", "S 1.60 2.73 -1.60", "W 3.17 3.65 0.00", "W -1.58 -4.57 0.01", "W -3.14 -1.81 -0.03", "S -1.54 -2.67 1.53", "S -1.57 -2.76 -1.60", "W 0.00 -1.78 -0.08", "S 1.54 -2.67 1.53", "S 1.57 -2.76 -1.60", "W -4.74 0.92 0.00", "S -3.09 0.00 1.53", "S -3.17 0.02 -1.60"], "top_of_the_path": ["Br -0.63 0.36 -1.02", "W 3.33 -1.92 -0.21", "W 1.81 0.61 -0.54", "S 3.12 -0.09 1.31", "S 3.59 -0.09 -1.82", "W 4.84 0.89 -0.05", "W -2.36 1.36 0.36", "S 1.07 -0.62 -2.62", "W -3.20 3.90 0.17", "S -1.56 3.02 1.80", "S -1.76 2.97 -1.45", "W -0.07 3.75 0.00", "S 1.46 2.39 1.27", "S 1.49 2.77 -1.70", "W 3.11 3.58 -0.07", "W -1.55 -4.49 -0.07", "W -3.28 -1.81 0.00", "S -1.34 -2.46 1.27", "S -1.66 -2.68 -1.70", "W 0.37 -1.87 -0.54", "S 1.64 -2.65 1.31", "S 1.87 -3.06 -1.82", "W -4.98 0.82 0.17", "S -3.39 -0.16 1.80", "S -3.45 0.04 -1.45"]}, "run_times": ["r²SCAN+rVV10 relaxations of the perfect sheet's unit in VASP, at eight lattice constants (3 atoms): 508 s on 32 vCPUs (AMD EPYC).", "r²SCAN+rVV10 relaxation in VASP, with any trials of other spin states, 8 runs (80 to 81 atoms): 297 to 6,887 s each on 32 vCPUs (AMD EPYC, Intel Xeon).", "a search for resting places and paths, by the learned potential PET-MAD-S 1.6 (81 atoms): 1,539 s on 8 vCPUs (AMD EPYC).", "r²SCAN+rVV10 relaxation of one image across its path, in VASP, 17 runs (81 atoms): 1,387 to 7,242 s each on 16 vCPUs (AMD EPYC, Intel Xeon).", "r²SCAN+rVV10 search for a saddle in VASP, with the guest's vibrations and any trials of other spin states there (81 atoms): 6,194 s on 32 vCPUs (AMD EPYC).", "single points in VASP, with any trials of other spin states, by r²SCAN+rVV10, rev-vdW-DF2, RPBE+D3(0), 4 runs (80 to 81 atoms): 2,289 to 13,183 s each on 16 vCPUs (AMD EPYC).", "single points in VASP, with any trials of other spin states, by r²SCAN+rVV10, HSE06+D3(BJ), 4 runs (80 to 81 atoms): 2,567 to 9,157 s each on 32 vCPUs (AMD EPYC, Intel Xeon).", "single points in VASP, with any trials of other spin states, by r²SCAN+rVV10 (80 atoms): 3,909 s on 16 vCPUs (AMD EPYC).", "the guest's vibrations by finite differences, in r²SCAN+rVV10, in VASP (81 atoms): 3,700 s on 16 vCPUs (AMD EPYC).", "single points in VASP, with any trials of other spin states, by r²SCAN+rVV10, rev-vdW-DF2, RPBE+D3(0), 2 runs (1 to 2 atoms): 231 to 822 s each on 8 vCPUs (AMD EPYC).", "single points in VASP, with any trials of other spin states, by r²SCAN+rVV10, HSE06+D3(BJ), 2 runs (1 to 2 atoms): 212 to 534 s each on 8 vCPUs (AMD EPYC).", "single points in VASP, with any trials of other spin states, by r²SCAN+rVV10 (1 atoms): 458 s on 8 vCPUs (AMD EPYC).", "r²SCAN+rVV10 relaxation in VASP, with any trials of other spin states (2 atoms): 178 s on 8 vCPUs (AMD EPYC)."]}